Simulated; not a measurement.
{"formula": "Sr2GeSe4", "space_group": "Ama2", "property": "point defect", "of": {"defect": "Ni on Ge's site"}, "method": {"name": "r²SCAN+rVV10 supercell at one k-point, searched from several starting structures in PBEsol, corrected for its size, and set against HSE06's band edges", "program": "VASP 6.6.1, with our DFT code for the band edges and the permittivity, and pydefect 0.10.1 for the correction", "known_error": "Twenty-nine levels of Ti to Cu, nearly all in tetrahedral semiconductors, were 0.2 eV from measured ones on average, but both in gaps of over 3.5 eV were 0.8 too high; formation energies were 0.5 eV off for Schottky and Frenkel pairs, nearly all in halides, and a like calculation of neutral oxygen vacancies was 0.8 eV off."}, "notes": ["Charges from +2 to −4 were calculated, in a supercell of 56 atoms whose images lie 12.7 Å apart. There, at one mean-value k-point, away from Γ, VASP relaxed 40 defect structures with PBEsol, and then, with r²SCAN+rVV10, the best at each charge that the defect held. A relaxation stops, often at its first step in the second functional, once it is predicted to gain under 4 meV more in the first or 8 meV in the second, and that gain is counted. One that runs out of steps may have up to 50 meV left. The size correction (after Kumagai and Oba) uses a static permittivity of 10.8 to 11.2 by axis.", "The remaining notes are on the crystal's structure and ground state.", "The gap in r²SCAN+rVV10 is typically 20 to 30% too narrow, by our tests."], "caution": "Some of these results are doubtful; see the notes after them.", "values": {"host_band_gap_eV": 2.7, "stable_charges": [2, 1, 0, -1, -2], "transition_levels": [{"charges": "+2/+1", "above_valence_band_eV": 0.25, "below_conduction_band_eV": 2.46}, {"charges": "+1/0", "above_valence_band_eV": 0.59, "below_conduction_band_eV": 2.11}, {"charges": "0/-1", "above_valence_band_eV": 0.96, "below_conduction_band_eV": 1.74}, {"charges": "-1/-2", "above_valence_band_eV": 1.87, "below_conduction_band_eV": 0.83}], "formation_energy_with_fermi_level_at_valence_band_top_eV": {"+2": 1.34, "+1": 1.59, "0": 2.18, "-1": 3.14, "-2": 5.01, "-3": 8.08}, "formation_energy_with_fermi_level_in_mid_gap_eV": 1.79, "growth_for_these_energies": {"favours_the_defect": "most", "chemical_potentials_from_elements_at_0_K_eV": {"Ni": -0.57, "Ge": -0.57}, "in_equilibrium_with": ["solid SrSe from the Materials Project", "solid NiSe₂ from the Materials Project"]}, "unpaired_electrons": {"+2": 0, "+1": 1, "0": 2, "-1": 3, "-2": 2}, "capture_of_a_carrier": {"charge_before": 0, "captures": "electron", "zero_phonon_line_eV": 1.74, "relaxation_energy_eV": 0.48, "mean_phonon_energy_meV": 16, "huang_rhys_factor": 29.4, "classical_barrier_to_nonradiative_capture_eV": 0.82, "emission_peak_if_radiative_eV": 1.26, "emission_width_at_300_K_eV": 0.38}}, "structure": {"cell": {"a": 10.277, "b": 10.537, "c": 7.426}, "sites": [["Sr", "4a", 0, 0, 0], ["Sr", "4b", 0.25, 0.1921, 0.4456], ["Ge", "4b", 0.25, 0.2749, 0.9635], ["Se", "4b", 0.25, 0.0763, 0.8119], ["Se", "4b", 0.25, 0.4312, 0.7342], ["Se", "8c", 0.0605, 0.2828, 0.1435]], "relaxed_in": "r²SCAN+rVV10", "starting_structure": "a measured one from the Crystallography Open Database"}, "ground_state": {"method": "r²SCAN+rVV10", "program": "our DFT code", "energy_above_hull_meV_per_atom": 0, "magnetic_order": "none"}, "notes_on_the_results": {"notes": ["Aligned by the mean electrostatic potential, HSE06's valence-band top lies 0.32 eV below r²SCAN+rVV10's, and its conduction-band bottom 0.25 eV above r²SCAN+rVV10's, whose gap is 2.12 eV with the supercell's settings. Unless it is said below, a deep level stays put while those edges move, so its depth changes by that edge's shift.", "At a charge of −2, with two unpaired electrons and 81% of the atoms' spin on one Ni, it has 4 Se at 2.41 to 2.45 Å, where Ge had 4 Se at 2.37 Å, and lies 0.3 Å off the site. At a charge of −1, with three unpaired electrons and 63% of the atoms' spin on one Ni, it has 4 Se at 2.35 Å, where Ge had 4 Se at 2.37 Å. At a charge of 0, with two unpaired electrons and 66% of the atoms' spin on one Ni, it has 4 Se at 2.29 Å, where Ge had 4 Se at 2.37 Å. At a charge of +1, with one unpaired electron and 65% of the atoms' spin on one Ni, it has 4 Se at 2.24 to 2.28 Å, where Ge had 4 Se at 2.37 Å. At a charge of +2, it has 4 Se at 2.21 to 2.35 Å, where Ge had 4 Se at 2.37 Å, and lies 0.3 Å off the site.", "At a charge of 0 the defect can capture an electron from the conduction-band bottom, which frees 1.74 eV. The atoms then move, by 6.0 amu^½ Å in mass-weighted distance, and give 0.48 eV to phonons, so the emission peaks at 1.26 eV. Of that relaxation, 0.16 eV is the correction for the cell's size, mostly for the ions' polarisation beyond it. The motion and its forces are only those within the cell. By the forces that set off that motion, the phonons' mean energy is 16 meV, and so the Huang–Rhys factor is 29. That makes the band 0.21 eV wide at half its height in the cold, and 0.38 eV at 300 K. The two states' parabolas cross 0.82 eV up, which is the classical barrier to capture without light. Any error in HSE06's gap passes into these energies. Stiff modes rule the phonons' mean energy, so the Huang–Rhys factor is a lower bound. This isn't the light of a transition within Ni's own d or f shells, which wasn't calculated. In our tests in GaN, this method's emission peaks were 0.15 to 0.9 eV too low.", "Where Ni has a partly filled d or f shell, its levels are less sure, since r²SCAN misplaces such a shell. That near the valence-band top, and at so high a charge, (+2/+1) may not lie in the gap at all, given the error of the correction for the cell's size.", "With the Fermi level at the valence-band top, the formation energy is 11.52 eV at a charge of −4. By these runs that charge is never stable, and in a larger cell the defect may not keep it.", "With the Fermi level less than 0.20 eV below the conduction-band bottom its energy is below zero, so it would form until it had pushed the Fermi level back.", "The level (+2/+1) lies inside r²SCAN's own valence band, and would leave the gap if it moved with that edge to HSE06's. Only the nearest neighbours are listed, so longer bonds may be left out. HSE06 often makes so wide a gap too narrow, by a few tenths of an eV or, in the widest, by over 2 eV, so levels may lie further from one edge or both than is given, and one just inside the true gap may be missed. The edges' error also passes into the formation energies of charged states, and of those with a shallow or localised carrier."]}, "run_times": {"this_property": ["Our DFT code, r²SCAN single point, 2 runs (14 atoms): 21 s (32 k-points) and 46 s (96 k-points) on 4 vCPUs (Intel Xeon Platinum 8488C).", "Our DFT code, r²SCAN single point with band energies (14 atoms, 32 k-points, bands at 54 k-points): 19 s on 16 vCPUs (AMD EPYC).", "Our DFT code, r²SCAN single point with band energies, 2 runs (14 atoms): 19 s (32 k-points, bands at 8 k-points) and 31 s (63 k-points, bands at 4 k-points) on 4 vCPUs (AMD EPYC).", "Our DFT code, HSE06 single point with band energies (14 atoms, 32 k-points, bands at 1 k-point): 2.8 min on 16 vCPUs (AMD EPYC).", "Our DFT code, r²SCAN DFPT Γ-point phonons, permittivity and Born charges with their ground state (14 atoms, 48 k-points, further k-points of its own for the field's response): 1.7 min on 16 vCPUs (AMD EPYC).", "pydefect, finite-size charge corrections, 46 runs: 2 to 3 s each on 4 vCPUs, summing to 97 s.", "Its runs, timed or not, include those on the perfect crystal, and any on an element, but not those behind its hull of competing phases."]}}